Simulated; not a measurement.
{"formula": "CaPt2GaGe", "space_group": "P4/nmm", "property": "orbital make-up of the electronic states", "method": {"name": "r²SCAN, with Löwdin's projections of the states", "program": "our DFT code", "known_error": "In our tests on 61 crystals, our DFT code and VASP agreed within 0.05 eV on a centre and 1 point on a share nine times in ten, but another choice of orbitals often changes a share by 10 to 60% of itself, and typically moves a centre by 0.1 eV, or by 0.3 for an early metal's d and 0.7 for a metal's p."}, "notes": ["Our DFT code projects the states on free atoms' orbitals, made orthogonal by Löwdin's method, and our own script averages over energy, so counts and shares are approximate.", "A shell's centre is the mean energy of the middle 80% of its filled states, over all its element's atoms, and its marks are the means around their 10% and 90% points. Its count includes its share of the bonds, so a formally empty shell has one too.", "Energies are from the Fermi level, and states are counted down to −12 eV, or −17 for Ga 4s, Ga 4p, Ge 4s and Ge 4p. A shell may have gaps between its marks, so its centre is a mean and needn't be a level. Weight in a distant band can pull a mark far out, and the centre too.", "Densities of states are of both spins, and are converged to about 5%, except beside narrow peaks and in dips. Those at the Fermi level are averaged over about 0.1 eV, so beside a steep edge they take in its tail.", "The rest of the states lies in shells that aren't named, such as most elements' outer s, or in no orbital, as between the atoms. Most metals' empty p shells aren't projected on, so their neighbours' counts and shares take in part of that weight.", "The empty d shell of Ca is projected on for the shares, and not for the counts.", "The d shell of Ca is wide enough to take in part of the neighbours' states, so its weight at the Fermi level can be too high.", "These states are calculated without spin–orbit coupling, which would split Pt 5d."], "values": {"filled_shells": {"Pt 5d": {"electrons_per_atom": 9.1, "centre_eV": -3.88, "lower_mark_eV": -5.8, "upper_mark_eV": -2.2}, "Ga 4s": {"electrons_per_atom": 1.2, "centre_eV": -6.81, "lower_mark_eV": -9.6, "upper_mark_eV": -1.6}, "Ga 4p": {"electrons_per_atom": 2.3, "centre_eV": -3.65, "lower_mark_eV": -7.9, "upper_mark_eV": -0.4}, "Ge 4s": {"electrons_per_atom": 1.5, "centre_eV": -9.44, "lower_mark_eV": -11.1, "upper_mark_eV": -2.5}, "Ge 4p": {"electrons_per_atom": 3.1, "centre_eV": -4.1, "lower_mark_eV": -6.4, "upper_mark_eV": -0.7}}, "states_at_the_fermi_level_per_eV_per_atom": 0.56, "mean_states_per_eV_per_atom_in_ranges_from_the_fermi_level": {"−1.5 to 0 eV": 0.38, "−0.3 to 0 eV": 0.55, "0 to 0.3 eV": 0.5, "0 to 1.5 eV": 0.41}, "shares_at_the_fermi_level_percent": {"Pt 5d": 36, "Ga 4p": 19, "Ge 4p": 19, "Ca 3d": 14, "Ga 4s": 2, "Ge 4s": 2, "the rest": 9}, "states_at_the_fermi_level_per_eV_per_atom_of_its_element": {"Ca 3d": 0.39, "Pt 5d": 0.5, "Ga 4s": 0.054, "Ga 4p": 0.53, "Ge 4s": 0.046, "Ge 4p": 0.52}}, "structure": {"origin_choice": 2, "cell": {"a": 4.184, "c": 10.639}, "sites": [["Ca", "2c", 0.25, 0.25, 0.2494], ["Pt", "2a", 0.75, 0.25, 0], ["Pt", "2c", 0.25, 0.25, 0.637], ["Ga", "2b", 0.75, 0.25, 0.5], ["Ge", "2c", 0.25, 0.25, 0.8675]], "relaxed_in": "r²SCAN", "starting_structure": "a calculated one from the Open Quantum Materials Database"}, "ground_state": {"method": "r²SCAN", "program": "our DFT code", "energy_above_hull_meV_per_atom": 0, "magnetic_order": "none"}, "notes_on_the_results": {"notes": ["Within 1.5 eV of the Fermi level the density of states, per eV and atom and averaged over about 0.1 eV, is highest (0.58) at −0.10 eV. It stays above half of that from −1.43 to +1.33 eV. Within 1.5 eV of the Fermi level it is lowest (0.27) at the upper end of that range."]}, "run_times": {"this_property": ["Our DFT code, r²SCAN single point with density of states, 2 runs (10 atoms, 324 k-points, 1,792-point k-mesh for the density of states): 17 to 19 s each on 16 vCPUs (AMD EPYC).", "Of these, the runs added for the analysis of the shells (methods run: r²SCAN) used 4.5 vCPU-minutes.", "Of these, the runs added for the analysis of the Fermi level (methods run: r²SCAN) used 5.1 vCPU-minutes.", "A calculation may also rest on runs that weren't added for it."]}}